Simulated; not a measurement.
{"formula": "LaYRh2", "space_group": "P4/mmm", "property": "relaxed structure and formation energy", "method": {"name": "r²SCAN", "program": "dft", "known_error": "On alloys and other crystals with few anions or none in our tests, it missed measured formation enthalpies by 0.05 eV per atom and volumes by 1.5% on average. Its competing phases and elements may have used any of our builds. Put on one zero, their energies agreed within 0.13 meV per atom in nine of ten, but about one magnetic run in fifty ended in another state."}, "notes": ["A learned potential took the relaxation's first steps, and DFT finished it. No distortion of lower symmetry was looked for, except any that an order of spins or orbitals brings, so the crystal may be unstable against one.", "The hull is built from a list of measured and predicted phases of these elements, in the same method. Most of those were relaxed by a learned potential and then loosely by DFT, which in a few left the potential's cell as it was.", "In our tests the cohesive energies of 22 transition metals missed by 0.4 eV per atom on average, and a compound carries its elements' errors in proportion.", "The states at the Fermi level are averaged over about 0.1 eV.", "The formation energy is relative to double hcp La, hcp Y (ferromagnetic in r²SCAN, unlike the real metal; the moments lower that metal by about 40 meV per Y atom) and fcc Rh."], "structure": {"cell": {"a": 3.466, "c": 7.126}, "sites": [["La", "1a", 0, 0, 0], ["Y", "1b", 0, 0, 0.5], ["Rh", "2h", 0.5, 0.5, 0.266]], "relaxed_in": "r²SCAN", "before_relaxation": {"source": "a calculated one from the Alexandria database", "space_group": "P4/mmm", "cell": {"a": 3.484, "c": 7.152}, "sites": [["La", "1a", 0, 0, 0], ["Y", "1b", 0, 0, 0.5], ["Rh", "2h", 0.5, 0.5, 0.2636]]}}, "values": {"formation_energy_eV_per_atom": -0.747, "energy_above_hull_meV_per_atom": 95, "cohesive_energy_eV_per_atom": 5.48, "band_gap_eV": 0.0, "states_at_fermi_level_per_eV_per_atom": 0.53, "unenhanced_sommerfeld_coefficient_mJ_per_K2_per_mol_of_atoms": 1.25, "density_g_per_cm3": 8.41, "volume_Å3_per_atom": 21.4, "magnetic_order": "none", "dimensions_of_bonding": 3, "is_polar": false, "nearest_neighbours_Å": {"Y–Rh": 2.96, "La–Rh": 3.1}, "neighbours": {"La": "8 Rh at 3.10 Å, 4 La at 3.47 Å and 2 Y at 3.56 Å", "Y": "8 Rh at 2.96 Å, 4 Y at 3.47 Å and 2 La at 3.56 Å", "Rh": "4 Y at 2.96 Å, 4 La at 3.10 Å and 5 Rh (1 at 3.33 and 4 at 3.47 Å)"}, "lowest_mixture_of_other_formulas": [{"formula": "LaRh", "space_group": "P6_3/mmc", "share_of_atoms": 0.5, "formation_energy_eV_per_atom": -0.812, "structure_is_from": "Alexandria"}, {"formula": "YRh", "space_group": "Pm-3m", "share_of_atoms": 0.5, "formation_energy_eV_per_atom": -0.874, "structure_is_from": "the Materials Project"}], "energy_above_that_mixture_meV_per_atom": 95}, "notes_on_the_results": {"notes": ["Another structure of this formula, one built by analogy with a form of PmYRh₂, in space group Fm-3m, lies 20 meV per atom above the crystal.", "No lower state came from starting with parallel spins."]}, "run_times": {"relaxation_and_ground_state": ["The learned potential PET-MAD, first guess at the structure, which DFT may not use (4 atoms): 9 s on 4 vCPUs (AMD EPYC).", "r²SCAN single point, 4 runs (4 atoms): from 8 s (384 k-points, light settings) to 13 s (384 k-points, spin-polarised, light settings) on 4 vCPUs (Intel Xeon), summing to 44 s.", "r²SCAN relaxation (4 atoms, 432 k-points, 5 steps): 12 s on 4 vCPUs (Intel Xeon).", "r²SCAN relaxation (4 atoms, 2,400 k-points, 5 steps): 5 s on 16 vCPUs (AMD EPYC).", "r²SCAN single point with band energies (4 atoms, 512 k-points, bands at 228 k-points): 19 s on 4 vCPUs (Intel Xeon).", "Together these used 6.9 vCPU-minutes."]}}